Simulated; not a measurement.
{"title": "A matched pair for the selective deposition of Ru: Ru(tmm)(CO)₃, with BuSH as the inhibitor, on Pt(111) and on SiO₂", "precursor": "Ru(tmm)(CO)₃ [tricarbonyl(trimethylenemethane)ruthenium]", "inhibitor": "BuSH [butanethiol]", "co-reactant": "H₂ [hydrogen]", "series": ["Selective deposition: Ru(tmm)(CO)₃ [tricarbonyl(trimethylenemethane)ruthenium], after BuSH [butanethiol], on two surfaces. The first is each member in turn, and the second is amorphous SiO₂ with 4.1 OH per nm²", "Selective deposition: Ru(tmm)(CO)₃ [tricarbonyl(trimethylenemethane)ruthenium], after each inhibitor, on two surfaces. The first is bare Pt(111), and the second is amorphous SiO₂ with 4.1 OH per nm²"], "method": "Plane-wave PAW DFT, on periodic slabs. Learned potentials quenched any glass and proposed the poses and paths, and r²SCAN+rVV10 refined the lowest, so it gives the structures, bond lengths and charges. The other functionals' energies are single points on those structures, with hybrids only where the slab has a gap. A lower pose or path may exist, and only a few sorts of first reaction were searched. On a layer those were up to three sorts at what is left of the surface, and one attack on the inhibitor.", "known_errors": "Such calculations failed our test of whether they predict a measured selectivity. A kinetic rule, which we fixed beforehand, turned their energies into a call of growth on one surface, on the other, or with no selectivity. It was right for 22 of 50 published cases (44%), where always saying “no selectivity” is right for 25. Of the 25 selective cases it got 6 and had 3 backwards, and it called 9 of the other 25 selective. Where all the functionals agreed it was right for 19 of 38. On 24 further cases it got 11, as does that same guess. This tests the slabs, the energies and that rule together, and says nothing of any one energy's accuracy. The simpler comparisons of rates that are given here weren't tested themselves, and neither they nor the methods' agreement should be read as a forecast of whether or where a film grows. Each surface is one small, ideal patch, which is taken to stay as it is. A rate is that of the most reactive site that was found, however scarce, so a face with few such sites can seem as reactive as one with many. Steps, grain boundaries, dirt, later reactions, the precursor's decomposition in the gas and the growth of nuclei are left out, so a ratio of first steps' rates isn't a film's selectivity. This method's transition states missed our check against measurements: r²SCAN+rVV10 put 18 of 19, mostly of small molecules on silicon and metals, lower against the gas than experiments do, and was off by 0.38 eV on average (76% of their mean size, or 3.7 decades in a rate at 250 °C), and rev-vdW-DF2 by 0.30 eV (59%). A second check judged r²SCAN+rVV10's mean errors by pass marks that we fixed beforehand. Its measurements are mostly of small molecules, and its desorptions mostly of weakly bound ones, near 200 K. The 55 free-energy barriers to desorption from metals were 22% off, mostly too high, which passes, but is no better than guessing one value for all (rev-vdW-DF2 was 30% off, mostly too low, and misses). Without Au and Ag r²SCAN+rVV10's error is 32%, which would miss. The 31 on bare oxides and graphite were 18% off, which passes (rev-vdW-DF2 was 29% off, and misses). The 20 prefactors of desorption were 1.5 decades off, mostly too high, which only just passes, but is no better than guessing one value for all. The 16 free-energy barriers to a first reaction on metals were 26% off, mostly too low, which misses (rev-vdW-DF2 was 26% off, mostly too low, and misses). The 14 free-energy barriers to a layer's decomposition on metals were 51% off, mostly too high, which misses, and is no better than guessing one value for all (rev-vdW-DF2 was 50% off, and misses). The worst was four times too high, in a perfect layer that left its fragments no free site, and 3 more layers gave no value. The 10 chances that a precursor reacts at a collision were 4.2 decades off, too high in 8, which misses, and is no better than guessing one value for all (rev-vdW-DF2 was 4.0 decades off, too high in 8, and misses). About half of those references are our estimates from the dose that saturates a face, whereas the calculation is for its best site. The 12 chances that H₂ or CH₄ reacts at a collision with a metal were 1.6 decades off, too high in 12, which passes (rev-vdW-DF2 was 1.0 decades off, too high in 10, and passes). The 43 full layers' densities were 27% off, which misses. On metals the outcome was right for 42 of 43 molecules that react on heating, and 18 of 27 that leave whole, which misses. Another 5 of its slowest cases hadn't ended. No rate was checked for a precursor of Mo, Ru or Hf, on a native oxide, or for any precursor on a layer. The SiO₂ slab isn't in its lowest form. The values here count from the slab as it was prepared, unless they say otherwise.", "definitions": "Energies are electronic ones, in eV, with no zero-point term. A binding energy, a top and a reaction energy count from the surface and the molecule apart, and are negative where they lie lower. A reaction's top is its highest saddle, or what stands in for one, and its products may lie higher still. Its barrier is that top above the whole molecule's bound state, as it's given. No barrier was searched between that state and the gas or a path's start, so the desorption barrier is taken as the binding's size. A reaction's values are those of the site where its path was followed, and its product may lie lower at another. A table of the fastest reaction's rates takes each method's own fastest at each temperature. But on a layer each reaction's way in from the gas was followed too, and gives the top where it's the harder step. A layer's loss counts from the intact layer, with any co-reactant apart. It's that of one of the better-held molecules, so a weaker one may go sooner, and the last ones later. A method that has no value for it is given r²SCAN+rVV10's in the fates. Those and the uptakes are a freshly dosed layer's, before any co-reactant. A star marks what is bound to the surface, and ·H a molecule or ligand that has taken up a hydrogen.", "rates": {"about": "Rates are by transition-state theory, from each named method's energies on r²SCAN+rVV10's structures, with a value for each temperature. The spread is the range of the methods' logarithms. rev-vdW-DF2 and optB88-vdW are close kin, so their agreement shows little. Gases are ideal, with their translation, rigid rotation, symmetry number and spin. Calculated vibrations are r²SCAN+rVV10's harmonic ones, of the whole molecule and of the surface's light atoms that it engages. A small imaginary one counts as real, and any under 50 cm⁻¹ is raised to that. Estimated vibrations come from a rule of ours, which turns a gas's rigid motions into soft vibrations and is fitted to calculated ones, so their prefactors are only typical ones. On 919 calculated states, most of them outside that fit, it misses the free energy's thermal part by 12% on average (about 13-fold in a rate at 280 °C), and by far more with bulky ligands, so it's shifted to match a like calculated state where there is one. For a bulky precursor that is bonded or reacting on an insulator's layer, that shift instead comes from fits of ours to how tightly its structure is held, made on about 4,000 calculated states. With each face left out in turn, they miss those states' thermal part by 5% on average (about threefold in a rate at 250 °C). They're less sure in the most crowded states, and at a top that is no saddle. On a conductor's layer the same fits are used, and are less sure, since they were made on insulators. They're corrected there by half of their mean miss on the clean face, for that precursor or else for others. Every site is taken to cover 0.2 nm², to match the calculated one, to ignore its neighbours and to trap each molecule that strikes it while it's empty. Desorption follows from that by detailed balance. “At once” marks a constant over kT/h, about 10¹³ s⁻¹, where this theory fails and no spread is given. A reaction's rate is how fast an unreacted site is converted for good, if that were its only reaction. A product can fall back until its by-product leaves, or until a further step uses it up, which is assumed to take a second. Only the time that a site spends unreacted is counted, so a rate can exceed that step's. A layer's group that leaves as a molecule counts as lost only once it's in the gas. An H atom that splits off an arriving molecule on a metal is assumed not to return. The rate includes the wait for a molecule, so it can't exceed the collisions, and methods that all reach that limit may still differ on the barrier. Tunnelling, other conformers and a weakly bound molecule's free gliding are left out, so the spread isn't the whole error. These are single steps on an ideal face, and not rates of growth.", "celsius": [150, 250, 350], "pressures_Pa": {"precursor": 10, "inhibitor": 100, "co-reactant": 100}}, "surfaces": {"Pt(111)": {"is": "bare Pt(111)", "work_function_eV": {"r²SCAN+rVV10": 5.82}}, "SiO₂": {"is": "amorphous SiO₂ with 4.1 OH per nm²", "note": "This is one patch of 1.5 nm² of one glass, whose sites differ from each other and from other patches'. It has strained small rings, and hollows about 5 Å deep.", "its_form_here": "These are the values of another form of the surface, 0.02 eV below the prepared one in r²SCAN+rVV10, to which it relaxed once a molecule was taken off.", "slab's_band_edges_from_the_vacuum_eV": {"r²SCAN+rVV10": {"highest_filled": -7.92, "lowest_empty": -1.73}, "HSE06-D3(BJ)": {"highest_filled": -8.86, "lowest_empty": -1.55}}}}, "precursor_on_the_clean_surfaces": {"Pt(111)": {"cell": "1.07 nm², 64 atoms before the gas, 3×3 k-points and 570 eV", "doubts": ["Some of these results are doubtful; see the notes after them."], "whole_molecule": {"held_by": "4 bonds between its C and the face's Pt and 4 bonds between its Ru and the face's Pt", "shortest_distances_Å": {"its C to the face's Pt": 2.03, "its Ru to the face's Pt": 2.57}, "its_most_stretched_bond": "Ru–C, by 75%", "bader_charge_of_the_bound_molecule_e": 0.16, "binding_energy_eV": {"r²SCAN+rVV10": -3.96, "rev-vdW-DF2": -3.3, "optB88-vdW": -3.35, "spread": "0.66 eV (17%)"}, "vibrations": "calculated", "desorption": {"log10_prefactor_per_second_at_250_C": 19.2, "log10_rate_constant_per_second": {"r²SCAN+rVV10": [-27.4, -18.4, -12.4], "rev-vdW-DF2": [-19.5, -12.0, -7.0], "optB88-vdW": [-20.0, -12.5, -7.4], "spread": [7.9, 6.4, 5.4]}}}, "fastest_reaction_by_r²SCAN+rVV10_at_250_C": {"equation": "Ru(tmm)(CO)₃ → C₇H₅O₃Ru* + H*, by C–H scission", "doubts": ["Some of these results are doubtful; see the notes after them."], "sort": "scission of one of its C–H bonds", "lengths_at_its_top_Å": {"C–H, parting": 1.53}, "bader_charge_of_the_gas's_atoms_at_its_end_e": 0.03, "reaction_energy_eV": {"r²SCAN+rVV10": -3.61, "rev-vdW-DF2": -2.88, "optB88-vdW": -2.78, "spread": "0.83 eV (23%)"}, "vibrations": "calculated and estimated", "log10_prefactor_per_second_at_250_C": 13.4, "notes_on_the_results": {"doubts": ["By r²SCAN+rVV10 at 250 °C its H could return within a second, so its rate holds only if that H is carried off."]}}, "other_reactions": [{"equation": "Ru(tmm)(CO)₃ → Ru(tmm)(CO)₂* + CO*", "doubts": ["Some of these results are doubtful; see the notes after them."], "r²SCAN+rVV10": {"reaction_energy_eV": -3.88}, "notes_on_the_results": {"doubts": ["At 250 °C its product mostly falls back.", "Its reaction energy is that of a lower form of the product, to which no way was calculated."]}}], "notes_on_the_results": {"doubts": ["The bound molecule has a bond far longer than in the gas (Ru–C, by 75%), so it's only loosely called whole. Its binding, and the barriers that count from it, are those of a molecule that has already opened or partly come apart.", "The program warned of the electronic state or energy of the bound molecule (unconfirmed nonmagnetic state)."]}}, "SiO₂": {"whole_molecule": {"held_by": "1 hydrogen bond between its O and the face's H", "shortest_distances_Å": {"its O to the face's H": 2.04}, "bader_charge_of_the_bound_molecule_e": 0.04, "binding_energy_eV": {"r²SCAN+rVV10": -0.86, "rev-vdW-DF2": -0.73, "optB88-vdW": -1.06, "HSE06-D3(BJ)": -0.93, "ωB97M-V": -0.89, "spread": "0.33 eV (38%)"}, "vibrations": "calculated", "desorption": {"log10_prefactor_per_second_at_250_C": 17.6, "log10_rate_constant_per_second": {"r²SCAN+rVV10": [8.8, 10.5, 11.6], "rev-vdW-DF2": [10.3, 11.7, 12.7], "optB88-vdW": [6.3, 8.5, 9.9], "HSE06-D3(BJ)": [7.9, 9.8, 11.0], "ωB97M-V": [8.4, 10.2, 11.4], "spread": [4.0, 3.2, 2.8]}}}, "fastest_reaction_by_r²SCAN+rVV10_at_250_C": {"equation": "O–H* + Ru(tmm)(CO)₃ → O–Ru(CO)₃(tmm·H)*", "doubts": ["Some of these results are doubtful; see the notes after them."], "sort": "addition of the face's O–H to its tmm ligand and its Ru", "lengths_at_its_top_Å": {"O–H, parting": 1.51, "H–C, forming": 1.3, "Ru–O, forming": 3.41}, "bader_charge_of_the_gas's_atoms_at_its_end_e": 0.73, "reaction_energy_eV": {"r²SCAN+rVV10": -1.23, "rev-vdW-DF2": -1.05, "optB88-vdW": -1.39, "HSE06-D3(BJ)": -1.19, "ωB97M-V": -1.33, "spread": "0.34 eV (28%)"}, "vibrations": "calculated", "log10_prefactor_per_second_at_250_C": 12.0, "notes_on_the_results": {"doubts": ["By r²SCAN+rVV10 at 250 °C its product mostly falls back, so its rate rests on the assumed further step, and would be higher if that is quicker.", "Its reaction energy is that of a lower form of the product, to which no way was calculated."]}}, "other_reactions": [{"equation": "Ru(tmm)(CO)₃ → Ru(tmm)(CO)₂* + CO", "doubts": ["Some of these results are doubtful; see the notes after them."], "r²SCAN+rVV10": {"reaction_energy_with_the_by_product_in_the_gas_eV": 0.93}, "notes_on_the_results": {"doubts": ["Its saddle is very loose, or another motion's."]}}]}}, "inhibitor_on_the_clean_surfaces": {"Pt(111)": {"cell": "1.07 nm², 64 atoms before the gas, 3×3 k-points and 570 eV", "doubts": ["Some of these results are doubtful; see the notes after them."], "whole_molecule": {"held_by": "1 bond between its S and the face's Pt", "shortest_distances_Å": {"its S to the face's Pt": 2.27}, "bader_charge_of_the_bound_molecule_e": 0.32, "binding_energy_eV": {"r²SCAN+rVV10": -1.99, "rev-vdW-DF2": -1.67, "optB88-vdW": -1.73, "spread": "0.32 eV (16%)"}, "vibrations": "calculated", "desorption": {"log10_prefactor_per_second_at_250_C": 18.0, "log10_rate_constant_per_second": {"r²SCAN+rVV10": [-4.9, -0.5, 2.4], "rev-vdW-DF2": [-1.2, 2.5, 5.0], "optB88-vdW": [-1.9, 2.0, 4.5], "spread": [3.7, 3.0, 2.6]}}}, "fastest_reaction_by_r²SCAN+rVV10_at_250_C": {"equation": "BuSH → SBu* + H*, by S–H scission", "sort": "scission of its S–H bond", "lengths_at_its_top_Å": {"S–H, parting": 1.91}, "bader_charge_of_the_gas's_atoms_at_its_end_e": 0.11, "vibrations": "calculated", "log10_prefactor_per_second_at_250_C": 12.7}, "other_reactions": [{"equation": "BuSH → C₄H₉S* + H*, by C–H scission", "doubts": ["Some of these results are doubtful; see the notes after them."], "notes_on_the_results": {"doubts": ["Its reaction energy is that of a lower form of the product, to which no way was calculated."]}}], "notes_on_the_results": {"doubts": ["The program warned of the electronic state or energy of the bound molecule (unconfirmed nonmagnetic state)."]}}, "SiO₂": {"whole_molecule": {"held_by": "2 hydrogen bonds between its S and the face's H", "shortest_distances_Å": {"its S to the face's H": 2.17}, "bader_charge_of_the_bound_molecule_e": 0.09, "binding_energy_eV": {"r²SCAN+rVV10": -0.94, "rev-vdW-DF2": -0.9, "optB88-vdW": -1.14, "HSE06-D3(BJ)": -1.03, "ωB97M-V": -0.94, "spread": "0.24 eV (26%)"}, "vibrations": "calculated", "desorption": {"log10_prefactor_per_second_at_250_C": 17.4, "log10_rate_constant_per_second": {"r²SCAN+rVV10": [7.6, 9.5, 10.8], "rev-vdW-DF2": [8.1, 9.9, 11.1], "optB88-vdW": [5.2, 7.5, 9.1], "HSE06-D3(BJ)": [6.5, 8.6, 10.0], "ωB97M-V": [7.6, 9.5, 10.8], "spread": [2.9, 2.4, 2.0]}}}, "fastest_reaction_by_r²SCAN+rVV10_at_250_C": {"equation": "OH* + BuSH → SBu* + H₂O", "sort": "condensation of its S–H with the face's O–H group", "lengths_at_its_top_Å": {"S–H, parting": 1.68, "Si–O, parting": 1.74, "H–O, forming": 1.16, "Si–S, forming": 2.47}, "desorption_barrier_of_the_by_product_eV": {"r²SCAN+rVV10": 0.2, "rev-vdW-DF2": 0.06, "optB88-vdW": 0.13, "HSE06-D3(BJ)": 0.06, "ωB97M-V": 0.17, "spread": "0.14 eV (70%)"}, "vibrations": "calculated", "log10_prefactor_per_second_at_250_C": 11.9}, "other_reactions": [{"equation": "BuSH → SBu* + H*, by S–H scission, opening one of the face's Si–O bonds", "notes_on_the_results": {"doubts": ["At 250 °C its product mostly falls back.", "A path with a saddle 0.12 eV lower was passed over, for its poorer product or its other stages."]}}]}}, "inhibitor_layers": {"Pt(111)": {"form": "a layer of C₄H₉S from BuSH, held by S–Pt bonds (BuSH → C₄H₉S* + ½ H₂)", "molecules_in_the_cell": 9, "molecules_per_nm2": 5.4, "height_Å": 7.5, "bonds_to_the_face": {"S–Pt": {"for_each_molecule": 2.3, "mean_Å": 2.38}}, "share_of_the_face_hidden_from_above": 0.99, "widest_opening_from_above_Å": 0.5, "widest_opening_with_one_missing_Å": 1.5, "energy_of_adding_the_first_eV": {"r²SCAN+rVV10": -2.19, "rev-vdW-DF2": -1.86, "optB88-vdW": -1.87, "spread": "0.33 eV (15%)"}, "loss_by_heat": {"equation": "C₄H₉S* → C₄H₉* + S*", "doubts": ["Some of these results are doubtful; see the notes after them."], "reaction_energy_eV": {"r²SCAN+rVV10": 0.04, "rev-vdW-DF2": 0.11, "optB88-vdW": 0.09, "spread": "0.07 eV"}, "vibrations": "calculated and estimated", "log10_rate_of_crossing_its_top_per_molecule_per_second": {"r²SCAN+rVV10": [4.4, 6.0, 7.1], "rev-vdW-DF2": [4.7, 6.3, 7.4], "optB88-vdW": [4.1, 5.8, 7.0], "spread": [0.6, 0.5, 0.4]}, "notes_on_the_results": {"doubts": ["By r²SCAN+rVV10 at 250 °C its product mostly falls back, so its rate of crossing is an upper limit on its decomposing by this path.", "In C₄H₉S* → C₄H₉* + S* nothing was followed to the gas. Its products lie where the path ended, which may be far above their lowest places. So the molecule may decompose nearly as fast as it crosses that top.", "The layer is crowded, in that its weakest molecule gains 1.0 eV less than a lone one in r²SCAN+rVV10. Any one molecule's loss can relieve that, so a fast loss may only thin the layer."]}}, "loss_by_H₂": {"equation": "C₄H₉S* + H₂ → BuSH + H*", "doubts": ["Some of these results are doubtful; see the notes after them."], "reaction_energy_with_the_by_product_in_the_gas_eV": {"r²SCAN+rVV10": 1.12, "rev-vdW-DF2": 1.03, "optB88-vdW": 1.22, "spread": "0.19 eV (17%)"}, "vibrations": "calculated", "log10_rate_per_molecule_per_second": {"r²SCAN+rVV10": [-4.2, -2.6, -1.4], "rev-vdW-DF2": [-5.0, -3.3, -2.0], "optB88-vdW": [-5.7, -3.8, -2.5], "spread": [1.5, 1.2, 1.1]}, "notes_on_the_results": {"doubts": ["A path with a saddle 0.14 eV lower was passed over, for its poorer product or its other stages.", "The layer is crowded, in that its weakest molecule gains 1.0 eV less than a lone one in r²SCAN+rVV10. Any one molecule's loss can relieve that, so a fast loss may only thin the layer."]}}}, "SiO₂": {"form": "a layer of C₄H₉S from BuSH, held by S–Si bonds, in place of some of the face's OH (BuSH + OH* → C₄H₉S* + H₂O)", "molecules_in_the_cell": 5, "molecules_per_nm2": 3.4, "height_Å": 3.5, "bonds_to_the_face": {"S–Si": {"for_each_molecule": 1.0, "mean_Å": 2.11}}, "share_of_the_face_hidden_from_above": 0.94, "widest_opening_from_above_Å": 1.6, "widest_opening_with_one_missing_Å": 2.4, "face's_protons_left_in_the_cell": {"O–H": 1}, "energy_of_adding_the_first_eV": {"r²SCAN+rVV10": 0.24, "rev-vdW-DF2": 0.19, "optB88-vdW": 0.06, "HSE06-D3(BJ)": 0.06, "ωB97M-V": 0.2, "spread": "0.18 eV (75%)"}, "notes_on_the_results": {"doubts": ["By r²SCAN+rVV10 this form wouldn't be taken up in 100 s at 100 Pa and then stay for a second, between 100 and 300 °C, so the layer may not form.", "At 200 °C, with the inhibitor at 100 Pa and what it gives off at 0.1 Pa, this layer's free energy is about 1.7 eV a cell above that of the clean face, by r²SCAN+rVV10 and a lone molecule's thermal terms. So it would fill only with more of the inhibitor, or less of that gas."]}}}, "precursor_on_a_full_layer": {"Pt(111)": {"note": "These take the layer as given, though r²SCAN+rVV10 doesn't show it to stay at 150 or 250 or 350 °C.", "cell": "1.67 nm², with 226 atoms in the slab and its layer, 2×2 k-points and a cutoff of 570 eV", "whole_molecule": {"held_by": "no bond or hydrogen bond, going by distances", "shortest_distances_Å": {"its O to an inhibitor's H": 2.62}, "height_of_its_Ru_above_the_undisturbed_layer's_highest_heavy_atom_Å": 2.8, "bader_charge_of_the_bound_molecule_e": -0.02, "binding_energy_eV": {"r²SCAN+rVV10": -0.43, "rev-vdW-DF2": -0.33, "optB88-vdW": -0.54, "spread": "0.21 eV (49%)"}, "vibrations": "estimated", "desorption": {"log10_rate_constant_per_second": {"r²SCAN+rVV10": ["at once", "at once", "at once"], "rev-vdW-DF2": ["at once", "at once", "at once"], "optB88-vdW": [12.4, "at once", "at once"]}}}}, "SiO₂": "It wasn't calculated, since this layer isn't shown to stay at any of these temperatures, by any of the methods."}, "precursor_on_a_layer_with_one_molecule_missing": {"Pt(111)": {"note": "These take the layer as given, though r²SCAN+rVV10 doesn't show it to stay at 150 or 250 or 350 °C.", "cell": "1.67 nm², with 212 atoms in the slab and its layer, 2×2 k-points and a cutoff of 570 eV", "whole_molecule": {"held_by": "no bond or hydrogen bond, going by distances", "shortest_distances_Å": {"its H to an inhibitor's H": 2.27}, "height_of_its_Ru_above_the_undisturbed_layer's_highest_heavy_atom_Å": 1.2, "bader_charge_of_the_bound_molecule_e": -0.01, "binding_energy_eV": {"r²SCAN+rVV10": -0.57, "rev-vdW-DF2": -0.52, "optB88-vdW": -0.8, "spread": "0.28 eV (49%)"}, "vibrations": "estimated", "desorption": {"log10_rate_constant_per_second": {"r²SCAN+rVV10": [12.1, "at once", "at once"], "rev-vdW-DF2": [12.7, "at once", "at once"], "optB88-vdW": [9.3, 10.9, 12.0], "spread": [3.4, null, null]}}}, "fastest_reaction_by_r²SCAN+rVV10_at_250_C": {"equation": "Ru(tmm)(CO)₃ → C₇H₅O₃Ru* + H*, by C–H scission", "doubts": ["Some of these results are doubtful; see the notes after them."], "sort": "scission of one of its C–H bonds", "lengths_at_its_top_Å": {"C–H, parting": 1.61}, "vibrations": "estimated", "log10_prefactor_per_second_at_250_C": 11.1, "notes_on_the_results": {"doubts": ["By r²SCAN+rVV10 at 250 °C its H could return within a second, so its rate holds only if that H is carried off.", "Its saddle wasn't followed down to the reactants and the products."]}}}, "SiO₂": "It wasn't calculated, since this layer isn't shown to stay at any of these temperatures, by any of the methods."}, "comparison": {"about": "These are calculated steps on ideal slabs, and no forecast of whether or where a film grows, even where the methods agree. A rule that we built on such steps called 22 of 50 published cases of selective deposition rightly (44%), where always saying “no selectivity” gets 25. What follows comes from the same states as the rates above. The precursor's uptake is how often an empty site gains it for at least a second. Where the bound molecule stays that long, every collision is assumed to count, less any that a calculated saddle before that state turns back. Otherwise it's the collisions times the chance of its likeliest reaction that leaves its central atom there. It has a range where a product can fall back or carry that atom off, or where the whole molecule, if it ignored its neighbours, would fill most sites but leaves within a second, as the further step that uses that state up takes a second or no time. Where r²SCAN+rVV10 has a by-product leave within that second, its calculated exit is the further step, and gives no range. By our own criterion the inhibitor stays where a lone molecule takes the layer's form within 100 s at 100 Pa, and then can't return to the gas within a second. A form that loses an H to a metal, or an acidic one to a bare metallic nitride's N or a metal's adsorbed O (whose hop to the metal is assumed), stays instead unless it's over 0.2 eV uphill in free energy, with that H adsorbed or gone as H₂ at 0.1 Pa, and always where we lack the H's energy. The layer is then taken to be complete, unless heat removes one of its molecules, or takes one over the top of a scission on a metal (other than a β hydrogen's), within a second, which may only thin it, and the precursor then has no rate. Nor has it where a form that wouldn't last crosses such a top, or loses one of two fragments other than H, sooner than it returns to the gas. Otherwise, where no form stays the surface is taken to be clean, though a few molecules may still break there, and where only another form does, whose layer wasn't calculated, the precursor has no rate. A layer is full by our own cut-off on what a further molecule gains, and a missing molecule's site is as it was before the inhibitor came. Further bonds, cross-links and reactions of a molecule's leftover ligands are left out, and only a few sorts of loss were searched. A form that has given off a by-product is assumed not to return, though on a hydroxylated oxide it might, by taking a neighbouring OH's proton.", "the_inhibitor's_fate": {"Pt(111)": {"r²SCAN+rVV10": ["thins or decomposes", "thins or decomposes", "thins or decomposes"], "rev-vdW-DF2": ["thins or decomposes", "thins or decomposes", "thins or decomposes"], "optB88-vdW": ["thins or decomposes", "thins or decomposes", "thins or decomposes"]}, "SiO₂": {"r²SCAN+rVV10": ["reacts too slowly to stay", "reacts too slowly to stay", "reacts too slowly to stay"], "rev-vdW-DF2": ["reacts too slowly to stay", "reacts too slowly to stay", "reacts too slowly to stay"], "optB88-vdW": ["reacts too slowly to stay", "reacts too slowly to stay", "reacts too slowly to stay"], "HSE06-D3(BJ)": ["reacts too slowly to stay", "reacts too slowly to stay", "reacts too slowly to stay"], "ωB97M-V": ["reacts too slowly to stay", "reacts too slowly to stay", "reacts too slowly to stay"]}}, "log10_of_the_precursor's_uptake_on_Pt(111)_over_that_on_SiO₂": {"without the inhibitor": {"r²SCAN+rVV10": [7.6, 8.0, "7.0 to 9.6"], "rev-vdW-DF2": [8.5, "7.9 to 9.6", "7.5 to 11.0"], "optB88-vdW": [4.5, "4.7 to 6.4", "4.8 to 8.3"], "spread": [4.0, 3.3, 2.7]}}, "at_250_C": {"the inhibitor": "By r²SCAN+rVV10, on Pt(111) the inhibitor thins or decomposes, and on SiO₂ it reacts too slowly to stay. On Pt(111) heat breaks up a better-held molecule of the layer in very roughly 10^-6 s (C₄H₉S* → C₄H₉* + S*, +0.0 eV), though its fragments may rejoin. What that leaves can differ from the calculated gap. On Pt(111) H₂ removes a better-held molecule of the layer in very roughly 10^3 s (C₄H₉S* + H₂ → BuSH + H*, +1.1 eV), which may only thin it, as it's crowded. What that leaves can differ from the calculated gap.", "without the inhibitor": "By r²SCAN+rVV10, on Pt(111) the precursor binds by 4.0 eV and stays, and is assumed to be taken up at every collision, which is an upper limit, as any barrier on its way in is left out. On Pt(111) its bound state already has a bond far longer than in the gas, and so is partly reacted. On SiO₂ the precursor is taken up by reacting (O–H* + Ru(tmm)(CO)₃ → O–Ru(CO)₃(tmm·H)*), at about 10^-4 s⁻¹. Its calculated uptake is at least tenfold faster on Pt(111) by all 3 methods."}}, "run_times": {"about": "Measured hours of all the calculations that this pair draws on, most of which other records share. A card is a GPU.", "programs": ["dft", "dft", "PET-MAD-S 1.6.0", "dft-python", "simple-dftd3 1.7"], "r²SCAN+rVV10": {"core_hours": 3094.42}, "rev-vdW-DF2": {"core_hours": 441.36}, "optB88-vdW": {"core_hours": 458.12}, "HSE06-D3(BJ)": {"core_hours": 1.42, "card_hours": 0.14}, "ωB97M-V": {"core_hours": 5.22, "card_hours": 0.27}, "searches, and other runs": {"core_hours": 1064.89, "card_hours": 0.28}}}